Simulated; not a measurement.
{"formula": "V2Co2GaSb", "space_group": "I-42d", "property": "phonon spectrum", "method": {"name": "harmonic phonons by finite displacements in r²SCAN", "program": "The DFT code for the forces and phonopy 4.13 for the interpolation, with our own scripts for the force constants and sums", "known_error": "In our tests of r²SCAN on insulators without moments, the highest optical frequency at Γ, without any longitudinal shift, was typically 1.3% from the measured one (91 crystals) and the entropy at 298 K 1.2% (62), with nine in ten within about 6 and 4%, but one soft polar mode was 30% too low."}, "notes": ["The force constants are from frozen waves at 4 distinct wavevectors, on a superlattice that is at least 11 Å across.", "The LO–TO splitting is from Born charges and ε∞ found by perturbation theory with r²SCAN.", "The optical frequencies at Γ are without the shift of the longitudinal modes.", "The sums over the modes are given whether or not the crystal survives to each temperature, and leave out anharmonicity and thermal expansion.", "An instability between the calculated wavevectors could be missed, as could a weak one to a uniform strain.", "The Debye temperature is that of a Debye spectrum with the same mean frequency, and can lie far from the usual one, which rests on the sound waves.", "The dispersion's lines are in the reciprocal axes of the conventional cell, and run from Γ up to the wave that doubles the primitive cell. A point with * is interpolated, which is least sure for the lowest branches, and can make a real mode imaginary. At ζ = 0 the longitudinal modes have their shift for that direction.", "Wavevectors q are in the reciprocal axes of the conventional cell.", "The values leave out spin–orbit coupling.", "The remaining notes are on the crystal's structure and ground state.", "r²SCAN puts the magnetic metals Cr, Fe and Co too low in energy beside many of their compounds, so one that has been made can seem unstable, most of all where that element is among its competing phases.", "In an intermetallic compound, boride, carbide or silicide of a transition metal, the gap in r²SCAN can be too wide as well as too narrow."], "values": {"has_imaginary_modes": false, "highest_frequency_cm-1": 351, "optical_frequencies_at_gamma_cm-1": [108, 108, 114, 114, 132, 147, 147, 161, 174, 223, 223, 223, 230, 234, 234, 243, 250, 250, 263, 263, 268, 268, 272, 278, 278, 285, 297, 298, 300, 300, 300, 305, 305], "highest_longitudinal_frequency_at_gamma_cm-1": 351, "frequencies_at_zone_boundary_cm-1": {"q = (0, 0, 1)": [77, 77, 81, 81, 112, 112, 112, 112, 141, 141, 165, 165, 210, 210, 235, 235, 244, 244, 249, 249, 249, 249, 266, 266, 268, 268, 280, 280, 293, 293, 297, 297, 302, 302, 338, 338], "q = (1/2, 0, 1/2)": [90, 95, 98, 108, 117, 120, 142, 147, 160, 164, 168, 171, 195, 204, 230, 231, 231, 234, 241, 244, 245, 251, 261, 262, 267, 272, 274, 278, 284, 289, 292, 294, 306, 308, 326, 338], "q = (1/2, 1/2, 0)": [113, 113, 127, 127, 132, 132, 136, 136, 177, 177, 196, 196, 199, 199, 212, 212, 230, 230, 239, 239, 252, 252, 262, 262, 272, 272, 274, 274, 280, 280, 285, 285, 304, 304, 324, 324]}, "dispersion_cm-1": {"(ζ, 0, 0)": {"ζ = 0": [0, 0, 0, 108, 108, 114, 114, 132, 147, 147, 161, 174, 223, 223, 226, 230, 234, 235, 243, 250, 250, 263, 264, 268, 268, 272, 278, 285, 295, 297, 298, 300, 301, 303, 305, 350], "ζ = 1/2*": [80, 83, 113, 113, 114, 127, 128, 149, 161, 164, 178, 180, 193, 205, 220, 222, 231, 233, 234, 244, 254, 258, 260, 262, 266, 273, 277, 277, 283, 288, 292, 298, 304, 312, 318, 341], "ζ = 1": [77, 77, 81, 81, 112, 112, 112, 112, 141, 141, 165, 165, 210, 210, 235, 235, 244, 244, 249, 249, 249, 249, 266, 266, 268, 268, 280, 280, 293, 293, 297, 297, 302, 302, 338, 338]}, "(ζ, ζ, 0)": {"ζ = 0": [0, 0, 0, 108, 108, 114, 114, 132, 147, 147, 161, 174, 223, 223, 226, 230, 234, 235, 243, 250, 250, 263, 264, 268, 268, 272, 278, 285, 295, 297, 298, 300, 301, 303, 305, 350], "ζ = 1/4*": [66, 70, 118, 123, 124, 125, 127, 138, 142, 160, 170, 171, 218, 219, 225, 225, 227, 234, 242, 247, 252, 253, 257, 263, 264, 271, 277, 278, 289, 290, 298, 299, 299, 304, 311, 343], "ζ = 1/2": [113, 113, 127, 127, 132, 132, 136, 136, 177, 177, 196, 196, 199, 199, 212, 212, 230, 230, 239, 239, 252, 252, 262, 262, 272, 272, 274, 274, 280, 280, 285, 285, 304, 304, 324, 324]}, "(0, 0, ζ)": {"ζ = 0": [0, 0, 0, 108, 108, 114, 114, 132, 147, 147, 161, 174, 223, 223, 223, 230, 234, 234, 246, 250, 250, 263, 263, 268, 268, 278, 278, 285, 289, 298, 300, 300, 301, 305, 305, 347], "ζ = 1/2*": [44, 44, 90, 99, 99, 114, 114, 128, 135, 144, 144, 164, 228, 228, 233, 237, 238, 238, 252, 252, 255, 257, 258, 262, 262, 264, 275, 275, 295, 296, 296, 301, 304, 304, 324, 345], "ζ = 1": [77, 77, 81, 81, 112, 112, 112, 112, 141, 141, 165, 165, 210, 210, 235, 235, 244, 244, 249, 249, 249, 249, 266, 266, 268, 268, 280, 280, 293, 293, 297, 297, 302, 302, 338, 338]}}, "density_of_states": {"bin_width_cm-1": 20, "percent_of_modes": [0, 0, 1, 1, 3, 8, 8, 5, 6, 1, 5, 12, 12, 15, 11, 7, 4, 1]}, "mean_frequency_cm-1": 220, "mean_frequency_by_element_cm-1": {"V": 239, "Co": 242, "Ga": 189, "Sb": 171}, "debye_temperature_of_the_mean_frequency_K": 422, "widest_gap_cm-1": 0, "zero_point_energy_meV_per_atom": 41.0, "vibrational_free_energy_meV_per_atom": {"50 K": 41, "100 K": 39, "200 K": 26, "298 K": 3, "600 K": -108, "1000 K": -314}, "vibrational_entropy_J_per_K_mol_atoms": {"50 K": 1.4, "100 K": 6.5, "200 K": 17.9, "298 K": 26.4, "600 K": 42.9, "1000 K": 55.5}, "isochoric_heat_capacity_J_per_K_mol_atoms": {"50 K": 3.7, "100 K": 11.9, "200 K": 20.1, "298 K": 22.5, "600 K": 24.3, "1000 K": 24.7}, "isochoric_specific_heat_at_298_K_J_per_g_K": 0.329, "mean_on_site_force_constant_N_per_m": {"V": 182, "Co": 220, "Ga": 163, "Sb": 250}, "rms_displacement_along_one_axis_at_298_K_Å": {"V": 0.064, "Co": 0.063, "Ga": 0.069, "Sb": 0.061}, "rms_displacement_along_one_axis_at_0_K_Å": {"V": 0.039, "Co": 0.037, "Ga": 0.038, "Sb": 0.031}, "rms_displacement_by_axis_at_298_K_Å": {"V": {"c": 0.064, "perpendicular to c": 0.065}, "Co": {"c": 0.063, "perpendicular to c": 0.063}, "Ga": {"c": 0.066, "perpendicular to c": 0.07}, "Sb": {"c": 0.063, "perpendicular to c": 0.06}}}, "structure": {"cell": {"a": 5.632, "c": 11.236}, "sites": [["V", "8c", 0, 0, 0.2418], ["Co", "8d", 0.2421, 0.25, 0.125], ["Ga", "4a", 0, 0, 0], ["Sb", "4b", 0, 0, 0.5]], "relaxed_in": "r²SCAN", "starting_structure": "a calculated one from the Open Quantum Materials Database"}, "ground_state": {"method": "r²SCAN", "program": "dft", "energy_above_hull_meV_per_atom": 82, "magnetic_order": "none"}, "notes_on_the_results": {"notes": ["The zone's boundary is listed only where a wave doubles the cell. The softest mode there has 33% of its kinetic energy on Sb, 27% on Co, 21% on V and 19% on Ga, and moves the atoms mostly perpendicular to c.", "The spectrum has no gap wider than 6 cm⁻¹."]}, "run_times": {"this_property": ["r²SCAN single point (12 atoms, 288 k-points): 23 s on 4 vCPUs (AMD EPYC).", "r²SCAN single point, 45 runs: from 21 s (12 atoms, 288 k-points) to 88 s (24 atoms, 144 k-points) on 16 vCPUs (AMD EPYC), summing to 43 min.", "r²SCAN DFPT permittivity and Born charges with their ground state (12 atoms, 200 k-points, further k-points of its own for the field's response): 37 s on 16 vCPUs (AMD EPYC).", "phonopy, phonon spectrum and thermal properties from given force constants (12 atoms): 3 s on 4 vCPUs (AMD EPYC).", "phonopy, phonon density of states from given force constants (12 atoms): 2 s on 4 vCPUs (AMD EPYC).", "phonopy, phonon dispersion from given force constants (12 atoms): 2 s on 4 vCPUs (AMD EPYC).", "Together these used 12 vCPU-hours."]}}